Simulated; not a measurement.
{"formula": "Hf3Zn2Al", "space_group": "P4/mmm", "property": "relaxed structure and formation energy", "method": {"name": "r²SCAN", "program": "dft", "known_error": "On alloys and other crystals with few anions or none in our tests, it missed measured formation enthalpies by 0.05 eV per atom and volumes by 1.5% on average. Its competing phases and elements may have used any of our builds. Put on one zero, their energies agreed within 0.13 meV per atom in nine of ten, but about one magnetic run in fifty ended in another state."}, "notes": ["A learned potential took the relaxation's first steps, and DFT finished it. No distortion of lower symmetry was looked for, except any that an order of spins or orbitals brings, so the crystal may be unstable against one.", "The values with spin–orbit coupling rest on a further run, with no atom moved. All the others leave it out.", "The hull is built from a list of measured and predicted phases of these elements, in the same method. Most of those were relaxed by a learned potential and then loosely by DFT, which in a few left the potential's cell as it was.", "In our tests the cohesive energies of 22 transition metals missed by 0.4 eV per atom on average, and a compound carries its elements' errors in proportion.", "The states at the Fermi level are averaged over about 0.1 eV.", "A label such as Hf1 counts that element's sites, in the structure's order.", "The formation energy is relative to hcp Hf, hcp Zn and fcc Al.", "Our list of phases has no other structure of this formula, so none was compared."], "values": {"formation_energy_eV_per_atom": -0.26, "energy_above_hull_meV_per_atom": 70, "cohesive_energy_eV_per_atom": 4.53, "band_gap_eV": 0.0, "states_at_fermi_level_per_eV_per_atom": 0.55, "unenhanced_sommerfeld_coefficient_mJ_per_K2_per_mol_of_atoms": 1.3, "density_g_per_cm3": 10.67, "volume_Å3_per_atom": 17.98, "magnetic_order": "none", "formation_energy_with_spin_orbit_eV_per_atom": -0.26, "band_gap_with_spin_orbit_eV": 0.0, "states_at_fermi_level_with_spin_orbit_per_eV_per_atom": 0.55, "dimensions_of_bonding": 3, "is_polar": false, "nearest_neighbours_Å": {"Hf–Zn": 2.86, "Hf–Al": 2.94}, "neighbours": {"Hf1": "8 Zn at 2.86 Å and 4 Hf at 3.07 Å [cuboctahedron]", "Hf2": "4 Zn at 2.88 Å, 4 Al at 2.94 Å and 4 Hf at 3.07 Å [cuboctahedron]", "Zn": "8 Hf (4 at 2.86 and 4 at 2.88 Å) and 4 Zn at 3.07 Å [cuboctahedron]", "Al": "8 Hf at 2.94 Å and 4 Al at 3.07 Å [cuboctahedron]"}, "shortest_distances_of_other_pairs_Å": {"Zn–Al": 3.87}, "lowest_mixture_of_other_formulas": [{"formula": "Hf6Zn7", "space_group": "R-3m", "share_of_atoms": 0.578, "formation_energy_eV_per_atom": -0.256, "structure_is_from": "OQMD"}, {"formula": "Hf4Al3", "space_group": "P6/mmm", "share_of_atoms": 0.389, "formation_energy_eV_per_atom": -0.446, "structure_is_from": "the Materials Project"}, {"formula": "HfZn2", "space_group": "Fd-3m", "share_of_atoms": 0.033, "formation_energy_eV_per_atom": -0.288, "structure_is_from": "the Materials Project"}], "energy_above_that_mixture_meV_per_atom": 70}, "structure": {"cell": {"a": 3.067, "c": 11.463}, "sites": [["Hf", "1a", 0, 0, 0], ["Hf", "2g", 0, 0, 0.3273], ["Zn", "2h", 0.5, 0.5, 0.1623], ["Al", "1d", 0.5, 0.5, 0.5]], "relaxed_in": "r²SCAN", "before_relaxation": {"source": "a calculated one from the Alexandria database", "space_group": "P4/mmm", "cell": {"a": 3.016, "c": 12.084}, "sites": [["Hf", "1a", 0, 0, 0], ["Hf", "2g", 0, 0, 0.33], ["Zn", "2h", 0.5, 0.5, 0.1639], ["Al", "1d", 0.5, 0.5, 0.5]]}}, "notes_on_the_results": {"notes": ["No lower state came from starting with parallel or opposed spins."]}, "run_times": {"relaxation_and_ground_state": ["The learned potential PET-MAD, first guess at the structure, which DFT may not use (6 atoms): 12 s on 4 vCPUs (Intel Xeon).", "r²SCAN single point, 12 runs: from 7 s (6 atoms, 288 k-points, light settings) to 29 s (12 atoms, 144 k-points, spin-polarised, light settings) on 4 vCPUs (AMD EPYC), summing to 3.2 min.", "r²SCAN relaxation (6 atoms, 392 k-points, 6 steps): 17 s on 4 vCPUs (AMD EPYC).", "r²SCAN relaxation (6 atoms, 768 k-points, 6 steps): 12 s on 16 vCPUs (AMD EPYC).", "r²SCAN single point with band energies (6 atoms, 392 k-points, bands at 196 k-points): 23 s on 4 vCPUs (AMD EPYC).", "r²SCAN single point with density of states (6 atoms, 200 k-points, 1,600-point k-mesh for the density of states): 12 s on 4 vCPUs (AMD EPYC).", "r²SCAN+SOC single point with density of states (6 atoms, 200 k-points, 1,600-point k-mesh for the density of states): 18 s on 16 vCPUs (AMD EPYC).", "Together these used 25 vCPU-minutes."]}}